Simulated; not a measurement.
{"formula": "Hg2CdS3", "space_group": "Cc", "property": "barrier to an atom's migration", "of": {"atom": "S", "mechanism": "interstitial", "path": "the easiest"}, "method": {"name": "r²SCAN+rVV10 in a supercell, on paths from nudged elastic bands in the learned potential PET-MAD", "program": "The DFT code, with UPET 0.3.1 and ASE 3.30 for the paths", "known_error": "For insulators' own interstitials we have compared only four barriers with measurements, and plain r²SCAN was 0.2 to 0.4 eV too low for F in three fluorites, and 0.06 for Ag in AgBr."}, "notes": ["The barrier is the least energy, above the lowest form of one isolated interstitial, at which the hops that were found join into an endless path. The energy to make the interstitial, its binding to other defects, and zero-point motion are left out.", "The supercell has 60 atoms and repeats every 11.8 Å, with the crystal's lattice held. The supercell is neutral, but its interstitial may pass charge to the crystal's bands, and a real one may be charged.", "The potential's own figures, the hops' lengths, the neighbours at the saddle and the size corrections come from structures that the learned potential PET-MAD relaxed and DFT didn't. The potential was trained on r²SCAN.", "Each energy has its own size correction, for the strain between the defect and its periodic copies, which the potential finds in a cell of 300 atoms.", "An element's sites are numbered in the order in which the structure lists them.", "The search follows a limited number of forms and hops, and can miss a lower path.", "Fixed settings of the search for hops, unless a run says otherwise: BFGS relaxes the defect's forms to 0.015 eV/Å or for 150 steps, whichever comes first. Each hop is first relaxed halfway along, in up to 5 of the roomiest ways past the atoms in between. Only hops that may bear on a barrier, and a few more, get a band, by one of those ways. Another way gets one only if its middle lies below that band's top, so a lower way can be missed. A band starts with 5 to 9 images between its ends, and has springs of 1 eV/Å² and the improved tangent. FIRE moves it to 0.3 eV/Å or for 25 steps, and then, with its top image climbing and looser limits for the others, to 0.04 eV/Å or for 80 steps. A band that passes a resting place is split there. A top image that hasn't settled is then moved on its own, by BFGS. A hop is given up if its ends relax to other places, if over 0.12 eV/Å is left on its top image, or if an atom jumps over 2.2 Å between images. In a larger cell BFGS relaxes each form and saddle to 0.01 eV/Å or for 110 steps, with a saddle kept from moving along its unstable mode, or along its band if none is found. It counts as lost there if its fastest atom's distance to one of its 4 nearest neighbours changes by over 0.3 Å. Any band still running 120 minutes into the search is stopped, and so is any relaxation at 180 minutes.", "Fixed settings of the denser bands in PET-MAD: up to 12 hops that still have no saddle, and may decide the easiest path or the barrier that was asked for, get such bands from two starts, and keep the lower. Those have 7 to 35 images between their ends, whatever number the run has set, and springs of 5 eV/Å². FIRE moves them whole for up to 250 steps, and only then do their top images climb, by BFGS. They are given up 220 minutes into the search, and in this potential the search's other two limits on time are 180 minutes longer than usual.", "Fixed settings of DFT's correction of a hop: it takes up to 10 quasi-Newton steps, which start from the potential's force constants and move no atom over 0.2 Å. They end once the next is predicted to change the energy by under 0.02 eV, or 0.06 after the last that is allowed, and that change is added. A saddle whose first forces reach 0.15 eV/Å (rms) is also tested by a step off it, if any step is left.", "The values leave out spin–orbit coupling."], "caution": "Some of these results are doubtful; see the notes after them.", "values": {"barrier_eV": 0.24, "path_crosses_the_crystal": "along [101]", "hops_calculated_in_DFT": [{"between": "form A and form A", "atoms_move_by_Å": [2.23, 1.39, 0.92], "saddle_above_the_lowest_form_eV": 0.24}, {"between": "form B and form B", "atoms_move_by_Å": [2.3, 1.11, 1.1], "saddle_above_the_lowest_form_eV": 0.26}, {"between": "form B and form D", "atoms_move_by_Å": [3.16, 1.11, 1.06], "saddle_above_the_lowest_form_eV": 0.26}, {"between": "form B and form D", "atoms_move_by_Å": [2.39, 1.14, 1.1], "saddle_above_the_lowest_form_eV": 0.26}, {"between": "form D and form D", "atoms_move_by_Å": [3.26, 1.14, 1.06], "saddle_above_the_lowest_form_eV": 0.26}, {"between": "form B and form C", "atoms_move_by_Å": [3.24, 1.11, 1.04], "saddle_above_the_lowest_form_eV": 0.29}, {"between": "form C and form D", "atoms_move_by_Å": [2.35, 1.17, 1.06], "saddle_above_the_lowest_form_eV": 0.33}], "energy_above_the_lowest_form_eV": {"form A": 0.0, "form C": 0.01, "form D": 0.02, "form B": 0.02}, "neighbours_of_the_atom_that_moves_farthest": {"at_the_limiting_saddle": "1 Hg at 2.32 Å and 2 Cd at 3.30 to 3.33 Å", "nearest_other_atom_there": "S at 2.37 Å", "nearest_Hg_there_had_they_not_moved": "1.74 Å"}, "size_correction_in_the_barrier_eV": 0.05, "by_the_learned_potential_alone": {"barrier_eV": 0.26, "energies_along_the_limiting_hop_without_size_correction_eV": [0.0, 0.08, 0.1, 0.09, 0.21, 0.08, 0.01], "limiting_hop_bows_by_Å": 0.3}}, "structure": {"cell": {"a": 7.2, "b": 12.468, "c": 7.207, "beta": 109.52}, "sites": [["Hg", "4a", 0.0004, 0.0831, -0.0008], ["Hg", "4a", 0, 0.2507, 0.5], ["Cd", "4a", 0.4993, 0.0834, 0.4988], ["S", "4a", 0.3727, 0.4163, 0.1234], ["S", "4a", 0.3766, 0.0818, 0.1264], ["S", "4a", 0.3762, 0.249, 0.624]], "relaxed_in": "r²SCAN+rVV10", "starting_structure": "a calculated one from the Alexandria database"}, "ground_state": {"method": "r²SCAN+rVV10", "program": "dft", "energy_above_hull_meV_per_atom": 32, "magnetic_order": "none"}, "notes_on_the_results": {"notes": ["As the potential relaxes it, without DFT, the interstitial can rest in several forms. Form A is a pair of S atoms 2.10 Å apart, in place of one on a site of S3. Form B, which is 0.01 eV higher, is a pair of S atoms 2.06 Å apart, in place of one on a site of S1. Form C, which is as low, is a pair of S atoms 2.05 Å apart, in place of one on a site of S3. Form D, which is 0.01 eV higher, is a pair of S atoms 2.05 Å apart, in place of one on a site of S1.", "For the lowest interstitial, the limiting saddle, the other forms and the other saddles, DFT's energy is that of a structure which the potential relaxed and DFT didn't, since DFT's forces on it were already small.", "The interstitial and the saddle were both started with a spin, and ended with none.", "On the potential's interstitial and saddle, r²SCAN+rVV10 found forces of 0.04 eV/Å (rms), for which the change from relaxing, under 0.02 eV, was only estimated.", "Of 21 candidate hops, the potential has a finished band for 16. The search dropped 2 of the 21 beforehand, for lying over about 5 eV halfway or for sliding to another resting place. With no correction for the cell's size, it has the limiting hop's top at 0.21 eV. The lowest hops that this calculation left to the potential are one from form B to form D, of 1.16 Å along b, with its top at 0.08 eV; one from form A to form C, of 2.04 Å, at 0.16 eV; one from form A to form B, in which 3 atoms move together, by 2.73, 1.11 and 0.92 Å, at 0.35 eV. Those with no finished band include one from form A to form B, in which 3 atoms move, by 3.52, 1.10 and 0.92 Å, whose roughly relaxed middle lies at 0.28 eV.", "Joining hops into one network in all three directions takes 0.29 eV, by a calculation that rests partly on structures which only the potential relaxed. The search sought no hop to a further resting place, which the potential alone puts 0.08 eV above the lowest form in the cell of 60 atoms. That is below the potential's own top for the 0.29 eV hop, so a path by way of it might be lower.", "For such a defect a potential can be much farther from DFT than for a simple ion in a salt. To the potential this lattice is squeezed, with a mean pressure of 1.1 GPa, which can shift its own values.", "In the supercell the potential has 0.21 eV for the saddle that limits its own easiest path, and on the same structures, with no atom moved, a second potential, PET-OMat, has 0.19 eV.", "The remaining notes are on the crystal's structure and ground state.", "In r²SCAN+rVV10, a gap as narrow as this crystal's is often half the real one, or less."]}, "run_times": {"this_property": ["The learned potential PET-MAD, relaxations and nudged elastic bands for an interstitial's hops, then single points of the smaller cell in PET-OMat (61 atoms, at least 16 paths, minima and saddles relaxed again with 301 atoms): 2.4 h on 16 vCPUs (AMD EPYC).", "The learned potential PET-MAD, finite-difference Hessian to precondition DFT's steps, 11 runs (61 atoms): 43 to 57 s each on 4 vCPUs (AMD EPYC), summing to 9.2 min.", "r²SCAN+rVV10 single point, 11 runs (61 atoms, 4 k-points, spin-polarised): 29 to 36 s each on 16 vCPUs (AMD EPYC), summing to 6.0 min.", "Together these used 40 vCPU-hours."]}}